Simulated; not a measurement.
{"formula": "Tl3TmBi2Se6", "space_group": "C2/m", "property": "orbital make-up of the electronic states", "method": {"name": "r²SCAN+rVV10, with Löwdin's projections of the states", "program": "our DFT code", "known_error": "In our tests on 61 crystals, our DFT code and VASP agreed within 0.05 eV on a centre and 1 point on a share nine times in ten, but another choice of orbitals often changes a share by 10 to 60% of itself, and typically moves a centre by 0.1 eV, or by 0.3 for an early metal's d and 0.7 for a metal's p."}, "notes": ["Our DFT code projects the states on free atoms' orbitals, made orthogonal by Löwdin's method, and our own script averages over energy, so counts and shares are approximate.", "A shell's centre is the mean energy of the middle 80% of its filled states, over all its element's atoms, and its marks are the means around their 10% and 90% points. Its count includes its share of the bonds, so a formally empty shell has one too.", "Energies are from the valence-band top, and states are counted down to −17 eV. A shell may have gaps between its marks, so its centre is a mean and needn't be a level. Weight in a distant band can pull a mark far out, and the centre too.", "The shares of the highest filled and the lowest empty state are means over any states that are degenerate with them. Those within 0.3 eV can differ, since a flatter band nearby can outweigh that state.", "The rest of the states lies in shells that aren't named, such as most elements' outer s, or in no orbital, as between the atoms. Most metals' empty p shells aren't projected on, so their neighbours' counts and shares take in part of that weight.", "The d shell of Tm is wide enough to take in part of the neighbours' states, so its weight in the filled states can be too high.", "These states are calculated without spin–orbit coupling, which would split Bi 6p, Se 4p and Tl 6p.", "The remaining notes are on the crystal's structure and ground state.", "Tm is calculated as trivalent, with its 4f electrons held in the core, so their moment and levels are left out. Its PAW file is pslibrary's, regenerated with an added f projector that was set by agreement with VASP.", "Tm's empty 4f level may really lie below the conduction band, and narrow the gap.", "Without spin–orbit coupling, the gap in r²SCAN+rVV10 of a compound of Pb, Bi or Po can be far wider than the real one, as it is in PbTe and Bi₂Te₃.", "With spin–orbit coupling a gap in r²SCAN+rVV10 is usually too narrow, so it needn't be nearer the real one than the gap without.", "The ground state's values with spin–orbit coupling are our DFT code's without it, plus the changes that VASP finds in r²SCAN, since our DFT code can't add it with our PAW files that hold 4f electrons in the core."], "caution": "The crystal's structure or ground state is in some doubt; see the notes after the results.", "structure": {"cell": {"a": 7.268, "b": 12.589, "c": 7.971, "beta": 107.68}, "sites": [["Tl", "2a", 0, 0, 0], ["Tl", "4g", 0, 0.3315, 0], ["Tm", "2d", 0, 0.5, 0.5], ["Bi", "4h", 0, 0.1664, 0.5], ["Se", "4i", 0.2487, 0, 0.7125], ["Se", "8j", 0.2315, 0.3388, 0.7115]], "relaxed_in": "r²SCAN+rVV10", "starting_structure": "a calculated one from the Alexandria database"}, "values": {"filled_shells": {"Tl 6s": {"electrons_per_atom": 1.9, "centre_eV": -4.74, "lower_mark_eV": -6.0, "upper_mark_eV": -1.0}, "Tl 6p": {"electrons_per_atom": 1.0, "centre_eV": null, "lower_mark_eV": null, "upper_mark_eV": -1.5}, "Tm 5d": {"electrons_per_atom": 1.8, "centre_eV": null, "lower_mark_eV": null, "upper_mark_eV": -1.0}, "Bi 6s": {"electrons_per_atom": 2.0, "centre_eV": -10.44, "lower_mark_eV": -13.8, "upper_mark_eV": -3.7}, "Bi 6p": {"electrons_per_atom": 2.3, "centre_eV": null, "lower_mark_eV": null, "upper_mark_eV": -2.3}, "Se 4p": {"electrons_per_atom": 4.6, "centre_eV": -2.43, "lower_mark_eV": -4.9, "upper_mark_eV": -1.0}}, "shares_within_0.3_eV_of_the_valence_band_top_percent": {"Se 4p": 67, "Tl 6s": 20, "Bi 6p": 4, "Tm 5d": 3, "Tl 6p": 1, "Bi 6s": 1, "the rest": 3}, "shares_within_0.3_eV_of_the_conduction_band_bottom_percent": {"Tl 6p": 48, "Bi 6p": 24, "Se 4p": 11, "Tl 6s": 1, "Tm 5d": 1, "the rest": 16}, "shares_of_the_highest_filled_state_percent": {"Se 4p": 68, "Tl 6s": 18, "Bi 6p": 10, "Tl 6p": 1, "the rest": 4}, "shares_of_the_lowest_empty_state_percent": {"Tl 6p": 50, "Bi 6p": 25, "Se 4p": 8, "the rest": 17}}, "ground_state": {"method": "r²SCAN+rVV10", "program": "our DFT code", "energy_above_hull_meV_per_atom": 2, "magnetic_order_without_4f_moments": "none"}, "notes_on_the_results": {"notes": ["Part of Tl 6p lies far down, among the s bands, which pull its lower mark down to −13.0 eV, and can pull its centre too, which comes out at −4.71 eV, so neither is given as a value.", "Part of Tm 5d lies far down, among the s bands, which pull its lower mark down to −12.6 eV, and can pull its centre too, which comes out at −3.66 eV, so neither is given as a value.", "Part of Bi 6p lies far down, among the s bands, which pull its lower mark down to −10.9 eV, and can pull its centre too, which comes out at −4.13 eV, so neither is given as a value.", "The remaining notes are on the crystal's structure and ground state.", "The ground state's band edges weren't searched for again with spin–orbit coupling, so its gap with that may be too wide."]}, "run_times": {"this_property": ["Our DFT code, r²SCAN+rVV10 single point with density of states (12 atoms, 4×4×4 k-mesh, 648-point k-mesh for the density of states): 36 s on 16 vCPUs (Intel Xeon)."]}}